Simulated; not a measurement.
{"formula": "KYCrCl6", "space_group": "C2/c", "property": "band gap", "method": {"name": "HSE06, without phonons or spin–orbit coupling", "program": "dft", "known_error": "In our tests on 44 magnetic insulators of 3d metals, HSE06 missed the measured gap, mostly an edge of absorption, by 0.7 eV on average, and was usually too wide."}, "notes": ["The least direct gap is taken within one spin.", "HSE06's band edges were sought on its k-mesh, at points where the ground state's bands lie at or near their edges, and where its own levels pointed to a narrower gap. So a place that symmetry doesn't fix is usually taken from those bands, and is only rough.", "Excitations within a partly filled d shell can absorb light far below this gap.", "Coordinates of k are in the reciprocal axes of the conventional cell.", "The remaining notes are on the crystal's structure and ground state.", "r²SCAN+U+rVV10 can choose the wrong magnetic order, or give one to a crystal that really has none.", "With a U, an order of the d orbitals can distort a crystal far more than it really does."], "caution": "The crystal's structure or ground state is in some doubt; see the notes after the results.", "values": {"band_gap_eV": 3.3, "gap_type": "indirect", "valence_top_at": "Γ", "conduction_bottom_at": "zone-boundary point k = (0, 1, 0)", "least_direct_gap_eV": 3.34, "least_direct_gap_at": "near k = (0.22, 0.7, −0.42)", "sizes_of_the_largest_moments_within_atomic_spheres_μB": {"Cr": 3.47}}, "structure": {"cell": {"a": 6.854, "b": 11.263, "c": 13.393, "beta": 92.72}, "sites": [["K", "4a", 0, 0, 0], ["Y", "4e", 0, 0.3332, 0.25], ["Cr", "4e", 0, 0.6728, 0.25], ["Cl", "8f", 0.1287, 0.4816, 0.8595], ["Cl", "8f", 0.1742, 0.1785, 0.8515], ["Cl", "8f", 0.1844, 0.1888, 0.3701]], "relaxed_in": "r²SCAN+U+rVV10 (U = 1 eV on Cr)", "starting_structure": "a calculated one from the Alexandria database"}, "ground_state": {"method": "r²SCAN+U+rVV10", "program": "dft", "energy_above_hull_meV_per_atom": 33, "band_gap_eV": 1.59, "magnetic_order": "ferromagnetic", "kind_of_order_is_decided_in_this_method": false}, "notes_on_the_results": {"notes": ["Both edges belong to the majority spin.", "The remaining notes are on the crystal's structure and ground state.", "The crystal's relaxation began in space group P-31c with 18 atoms in the primitive cell, and didn't keep that symmetry.", "The magnetic order is undecided, since the lowest states are too close to rank with confidence."]}, "run_times": {"this_property": ["HSE06 single point with band energies (18 atoms, 18 k-points, bands at 5 k-points, spin-polarised): 59 s on 16 vCPUs (Intel Xeon)."]}}